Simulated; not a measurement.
{"material": "amorphous Ti₀.₈Be₀.₂O₁.₁N₀.₄₇ on GaN", "family": "amorphous insulators on GaN and silicon carbide", "design": {"channel": "GaN", "host": "Ti", "guest": "Be", "share": 0.2, "nitrogen": 0.3}, "what": "one periodic stack of amorphous Ti₀.₈Be₀.₂O₁.₁N₀.₄₇ and GaN(0001), with two interfaces", "formula": "Be9Ga120Ti37H18N144O56", "method": "Quenched from the melt with the learned potential PET-MAD, and partly relaxed in r²SCAN with the channel's inner planes held. The barriers use this stack's line-up, HSE06 edges for the channel, and dielectric-dependent PBE0 edges for the vibrating glass. The channel is two mirrored halves, whose backs are capped with hydrogen and face each other across a gap.", "check_against_measurements": {"summary": "Barriers for holes were compared with 18 photoemission values from three groups, mostly of simple oxides on GaN. A change of insulator within one group's values was 0.63 eV off, against 1.03 eV for predicting no change, but among the metal oxides alone it was hardly better than predicting no change. Barriers for electrons failed the same check (1.6 eV off, no better than no change), and oxynitrides, the interface's own dipole and the other properties are unchecked.", "properties": {"barrier for holes": {"bar": "missed, with an error in a change of 0.63 eV, where 0.5 was allowed and predicting no change gives 1.03", "least_change_taken_as_resolved": "0.65 eV"}}, "failed": {"barrier for electrons": "an error in a change of 1.63 eV, against a bar of 0.50 and 1.60 for predicting no change"}}, "known_limit": "Against 12 measured cases on GaN and SiC, ten of this method's conduction edges were within about 0.8 eV, as often high as low. MgO's was about 3 eV too low, and that of an oxide of Al and Ti 1.5 eV too high. So a change in the barrier for electrons between insulators was no better than predicting none.", "caveats": ["By our own rule, a cell is partly crystallised if its cations' strongest Bragg peak is over half a perfect crystal's. Glassy ones have 0.15 to 0.4 of it, and some lie between.", "The hybrid's gaps of these glasses can miss those of real films by about 2 eV either way. Silica's is 9.9 eV against a measured 8.9 (Afanas'ev and Stesmans, 2000), and MgO's barriers on GaN are 2.3 eV for holes and 0.1 for electrons, against a measured 1.2 and 2.8 (Supardan and colleagues, 2019)."], "against_photoemission": "This very pair wasn't compared. In the check's TiO₂ on GaN, the insulator's conduction edge over the channel's valence edge is 0.53 eV above one group's measured value, and the barrier for holes is 0.34 eV above one group's measured value. Nitrogen moves the valence edge, and this design may miss by another amount.", "quench_ps": 13.8, "partly_crystallised": false, "strongest_bragg_peak_of_the_cations": 0.314, "barriers_ev": {"electrons": 0.077, "holes": 0.008}, "r2scan_gap_at_one_k_point_ev": 1.931, "largest_force_left_ev_angstrom": 0.112, "structure_from_learned_potential": {"lattice_angstrom": [[9.567, 5.524, 0.0], [-9.567, 5.524, 0.0], [0.0, 0.0, 43.812]], "sites_fractional": [["Ga", 0.9956, 0.4943, 0.6386], ["Ga", 0.168, 0.8264, 0.6405], ["Ga", 0.9994, 0.9912, 0.642], ["Ga", 0.1633, 0.3212, 0.6388], ["Ga", 0.3272, 0.6585, 0.6404], ["Ga", 0.3321, 0.1631, 0.6394], ["Ga", 0.4974, 0.4957, 0.6409], ["Ga", 0.6636, 0.8334, 0.6419], ["Ga", 0.5017, 0.9998, 0.6398], ["Ga", 0.6637, 0.3274, 0.6406], ["Ga", 0.8301, 0.6616, 0.6382], ["Ga", 0.8365, 0.1661, 0.6428], ["N", 0.1632, 0.6593, 0.6248], ["N", 0.3325, 0.9952, 0.6262], ["N", 0.1633, 0.1551, 0.6246], ["N", 0.3307, 0.4937, 0.6256], ["N", 0.4946, 0.8276, 0.6268], ["N", 0.5002, 0.3317, 0.6252], ["N", 0.6631, 0.6661, 0.6267], ["N", 0.8329, 0.9973, 0.6272], ["N", 0.6709, 0.1653, 0.6253], ["N", 0.8294, 0.4945, 0.625], ["N", 0.0009, 0.8272, 0.626], ["N", 0.9995, 0.3296, 0.6255], ["Ga", 0.1665, 0.6658, 0.5808], ["Ga", 0.3333, 0.9993, 0.5814], ["Ga", 0.1662, 0.1648, 0.5807], ["Ga", 0.3332, 0.4993, 0.5812], ["Ga", 0.4994, 0.8325, 0.5816], ["Ga", 0.5004, 0.3334, 0.5811], ["Ga", 0.6656, 0.6668, 0.5815], ["Ga", 0.8336, 0.0004, 0.5822], ["Ga", 0.6681, 0.1671, 0.5812], ["Ga", 0.8326, 0.4989, 0.5807], ["Ga", 0.0008, 0.8335, 0.5813], ["Ga", 0.9995, 0.3325, 0.5811], ["N", 0.0, 0.5, 0.5665], ["N", 0.1667, 0.8333, 0.5665], ["N", 0.0, 0.0, 0.5665], ["N", 0.1667, 0.3333, 0.5665], ["N", 0.3333, 0.6667, 0.5665], ["N", 0.3333, 0.1667, 0.5665], ["N", 0.5, 0.5, 0.5665], ["N", 0.6667, 0.8333, 0.5665], ["N", 0.5, 0.0, 0.5665], ["N", 0.6667, 0.3333, 0.5665], ["N", 0.8333, 0.6667, 0.5665], ["N", 0.8333, 0.1667, 0.5665], ["Ga", 0.0, 0.5, 0.5219], ["Ga", 0.1667, 0.8333, 0.5219], ["Ga", 0.0, 0.0, 0.5219], ["Ga", 0.1667, 0.3333, 0.5219], ["Ga", 0.3333, 0.6667, 0.5219], ["Ga", 0.3333, 0.1667, 0.5219], ["Ga", 0.5, 0.5, 0.5219], ["Ga", 0.6667, 0.8333, 0.5219], ["Ga", 0.5, 0.0, 0.5219], ["Ga", 0.6667, 0.3333, 0.5219], ["Ga", 0.8333, 0.6667, 0.5219], ["Ga", 0.8333, 0.1667, 0.5219], ["N", 0.1667, 0.6667, 0.5072], ["N", 0.3333, 1.0, 0.5072], ["N", 0.1667, 0.1667, 0.5072], ["N", 0.3333, 0.5, 0.5072], ["N", 0.5, 0.8333, 0.5072], ["N", 0.5, 0.3333, 0.5072], ["N", 0.6667, 0.6667, 0.5072], ["N", 0.8333, 1.0, 0.5072], ["N", 0.6667, 0.1667, 0.5072], ["N", 0.8333, 0.5, 0.5072], ["N", 0.0, 0.8333, 0.5072], ["N", 1.0, 0.3333, 0.5072], ["Ga", 0.1667, 0.6667, 0.4626], ["Ga", 0.3333, 1.0, 0.4626], ["Ga", 0.1667, 0.1667, 0.4626], ["Ga", 0.3333, 0.5, 0.4626], ["Ga", 0.5, 0.8333, 0.4626], ["Ga", 0.5, 0.3333, 0.4626], ["Ga", 0.6667, 0.6667, 0.4626], ["Ga", 0.8333, 1.0, 0.4626], ["Ga", 0.6667, 0.1667, 0.4626], ["Ga", 0.8333, 0.5, 0.4626], ["Ga", 0.0, 0.8333, 0.4626], ["Ga", 1.0, 0.3333, 0.4626], ["N", 0.0, 0.5, 0.448], ["N", 0.1667, 0.8333, 0.448], ["N", 0.0, 0.0, 0.448], ["N", 0.1667, 0.3333, 0.448], ["N", 0.3333, 0.6667, 0.448], ["N", 0.3333, 0.1667, 0.448], ["N", 0.5, 0.5, 0.448], ["N", 0.6667, 0.8333, 0.448], ["N", 0.5, 0.0, 0.448], ["N", 0.6667, 0.3333, 0.448], ["N", 0.8333, 0.6667, 0.448], ["N", 0.8333, 0.1667, 0.448], ["Ga", 0.0, 0.5, 0.4033], ["Ga", 0.1667, 0.8333, 0.4033], ["Ga", 0.0, 0.0, 0.4033], ["Ga", 0.1667, 0.3333, 0.4033], ["Ga", 0.3333, 0.6667, 0.4033], ["Ga", 0.3333, 0.1667, 0.4033], ["Ga", 0.5, 0.5, 0.4033], ["Ga", 0.6667, 0.8333, 0.4033], ["Ga", 0.5, 0.0, 0.4033], ["Ga", 0.6667, 0.3333, 0.4033], ["Ga", 0.8333, 0.6667, 0.4033], ["Ga", 0.8333, 0.1667, 0.4033], ["N", 0.1667, 0.6667, 0.3887], ["N", 0.3333, 1.0, 0.3887], ["N", 0.1667, 0.1667, 0.3887], ["N", 0.3333, 0.5, 0.3887], ["N", 0.5, 0.8333, 0.3887], ["N", 0.5, 0.3333, 0.3887], ["N", 0.6667, 0.6667, 0.3887], ["N", 0.8333, 1.0, 0.3887], ["N", 0.6667, 0.1667, 0.3887], ["N", 0.8333, 0.5, 0.3887], ["N", 0.0, 0.8333, 0.3887], ["N", 1.0, 0.3333, 0.3887], ["H", 0.3333, 1.0, 0.3654], ["H", 0.1667, 0.1667, 0.3654], ["H", 0.3333, 0.5, 0.3654], ["H", 0.5, 0.8333, 0.3654], ["H", 0.6667, 0.6667, 0.3654], ["H", 0.6667, 0.1667, 0.3654], ["H", 0.8333, 0.5, 0.3654], ["H", 0.0, 0.8333, 0.3654], ["H", 1.0, 0.3333, 0.3654], ["Ga", 0.0035, 0.5025, 0.0004], ["Ga", 0.1614, 0.831, 0.0037], ["Ga", 0.9995, 0.0005, 0.0006], ["Ga", 0.1628, 0.3323, 0.9986], ["Ga", 0.3316, 0.6727, 0.998], ["Ga", 0.3319, 0.171, 0.0009], ["Ga", 0.4998, 0.4999, 0.9985], ["Ga", 0.6596, 0.8296, 0.9984], ["Ga", 0.5023, 0.0024, 0.9997], ["Ga", 0.6601, 0.3322, 0.0004], ["Ga", 0.835, 0.6684, 0.0071], ["Ga", 0.831, 0.1712, 0.9983], ["N", 0.1656, 0.6656, 0.0165], ["N", 0.3325, 0.0007, 0.0134], ["N", 0.162, 0.1676, 0.0156], ["N", 0.3316, 0.5025, 0.012], ["N", 0.4994, 0.8349, 0.015], ["N", 0.4983, 0.3365, 0.0164], ["N", 0.6667, 0.6683, 0.0148], ["N", 0.8289, 0.0001, 0.0116], ["N", 0.6662, 0.1685, 0.0152], ["N", 0.8333, 0.4993, 0.0137], ["N", 0.9964, 0.8369, 0.0177], ["N", 0.9978, 0.3336, 0.0146], ["Ga", 0.1672, 0.6658, 0.06], ["Ga", 0.3345, 0.001, 0.059], ["Ga", 0.1663, 0.1673, 0.0595], ["Ga", 0.3327, 0.5002, 0.0578], ["Ga", 0.4995, 0.8333, 0.059], ["Ga", 0.4999, 0.3341, 0.0597], ["Ga", 0.6646, 0.6668, 0.0598], ["Ga", 0.8323, 0.0001, 0.058], ["Ga", 0.6669, 0.1665, 0.0592], ["Ga", 0.8334, 0.4982, 0.0597], ["Ga", 0.0004, 0.835, 0.0614], ["Ga", 1.0, 0.3328, 0.059], ["N", 0.0, 0.5, 0.0739], ["N", 0.1667, 0.8333, 0.0739], ["N", 0.0, 0.0, 0.0739], ["N", 0.1667, 0.3333, 0.0739], ["N", 0.3333, 0.6667, 0.0739], ["N", 0.3333, 0.1667, 0.0739], ["N", 0.5, 0.5, 0.0739], ["N", 0.6667, 0.8333, 0.0739], ["N", 0.5, 0.0, 0.0739], ["N", 0.6667, 0.3333, 0.0739], ["N", 0.8333, 0.6667, 0.0739], ["N", 0.8333, 0.1667, 0.0739], ["Ga", 0.0, 0.5, 0.1186], ["Ga", 0.1667, 0.8333, 0.1186], ["Ga", 0.0, 0.0, 0.1186], ["Ga", 0.1667, 0.3333, 0.1186], ["Ga", 0.3333, 0.6667, 0.1186], ["Ga", 0.3333, 0.1667, 0.1186], ["Ga", 0.5, 0.5, 0.1186], ["Ga", 0.6667, 0.8333, 0.1186], ["Ga", 0.5, 0.0, 0.1186], ["Ga", 0.6667, 0.3333, 0.1186], ["Ga", 0.8333, 0.6667, 0.1186], ["Ga", 0.8333, 0.1667, 0.1186], ["N", 0.1667, 0.6667, 0.1332], ["N", 0.3333, 1.0, 0.1332], ["N", 0.1667, 0.1667, 0.1332], ["N", 0.3333, 0.5, 0.1332], ["N", 0.5, 0.8333, 0.1332], ["N", 0.5, 0.3333, 0.1332], ["N", 0.6667, 0.6667, 0.1332], ["N", 0.8333, 1.0, 0.1332], ["N", 0.6667, 0.1667, 0.1332], ["N", 0.8333, 0.5, 0.1332], ["N", 0.0, 0.8333, 0.1332], ["N", 1.0, 0.3333, 0.1332], ["Ga", 0.1667, 0.6667, 0.1778], ["Ga", 0.3333, 1.0, 0.1778], ["Ga", 0.1667, 0.1667, 0.1778], ["Ga", 0.3333, 0.5, 0.1778], ["Ga", 0.5, 0.8333, 0.1778], ["Ga", 0.5, 0.3333, 0.1778], ["Ga", 0.6667, 0.6667, 0.1778], ["Ga", 0.8333, 1.0, 0.1778], ["Ga", 0.6667, 0.1667, 0.1778], ["Ga", 0.8333, 0.5, 0.1778], ["Ga", 0.0, 0.8333, 0.1778], ["Ga", 1.0, 0.3333, 0.1778], ["N", 0.0, 0.5, 0.1925], ["N", 0.1667, 0.8333, 0.1925], ["N", 0.0, 0.0, 0.1925], ["N", 0.1667, 0.3333, 0.1925], ["N", 0.3333, 0.6667, 0.1925], ["N", 0.3333, 0.1667, 0.1925], ["N", 0.5, 0.5, 0.1925], ["N", 0.6667, 0.8333, 0.1925], ["N", 0.5, 0.0, 0.1925], ["N", 0.6667, 0.3333, 0.1925], ["N", 0.8333, 0.6667, 0.1925], ["N", 0.8333, 0.1667, 0.1925], ["Ga", 0.0, 0.5, 0.2371], ["Ga", 0.1667, 0.8333, 0.2371], ["Ga", 0.0, 0.0, 0.2371], ["Ga", 0.1667, 0.3333, 0.2371], ["Ga", 0.3333, 0.6667, 0.2371], ["Ga", 0.3333, 0.1667, 0.2371], ["Ga", 0.5, 0.5, 0.2371], ["Ga", 0.6667, 0.8333, 0.2371], ["Ga", 0.5, 0.0, 0.2371], ["Ga", 0.6667, 0.3333, 0.2371], ["Ga", 0.8333, 0.6667, 0.2371], ["Ga", 0.8333, 0.1667, 0.2371], ["N", 0.1667, 0.6667, 0.2517], ["N", 0.3333, 1.0, 0.2517], ["N", 0.1667, 0.1667, 0.2517], ["N", 0.3333, 0.5, 0.2517], ["N", 0.5, 0.8333, 0.2517], ["N", 0.5, 0.3333, 0.2517], ["N", 0.6667, 0.6667, 0.2517], ["N", 0.8333, 1.0, 0.2517], ["N", 0.6667, 0.1667, 0.2517], ["N", 0.8333, 0.5, 0.2517], ["N", 0.0, 0.8333, 0.2517], ["N", 1.0, 0.3333, 0.2517], ["H", 0.3333, 1.0, 0.275], ["H", 0.1667, 0.1667, 0.275], ["H", 0.3333, 0.5, 0.275], ["H", 0.5, 0.8333, 0.275], ["H", 0.6667, 0.6667, 0.275], ["H", 0.6667, 0.1667, 0.275], ["H", 0.8333, 0.5, 0.275], ["H", 0.0, 0.8333, 0.275], ["H", 1.0, 0.3333, 0.275], ["Ti", 0.91, 0.8035, 0.7119], ["N", 0.6618, 0.3278, 0.6848], ["Ti", 0.0233, 0.8359, 0.934], ["N", 0.7941, 0.9708, 0.8447], ["O", 0.0852, 0.4208, 0.8975], ["O", 0.2877, 0.6152, 0.6825], ["Ti", 0.14, 0.6428, 0.7053], ["Ti", 0.1243, 0.4364, 0.8564], ["N", 0.7548, 0.1762, 0.796], ["O", 0.5462, 0.0114, 0.9574], ["O", 0.2648, 0.6526, 0.8673], ["N", 0.8553, 0.6976, 0.8103], ["O", 0.6104, 0.2086, 0.8463], ["N", 0.9882, 0.1224, 0.9025], ["O", 0.6725, 0.8366, 0.9001], ["Ti", 0.7743, 0.3068, 0.869], ["O", 0.7444, 0.7025, 0.8609], ["O", 0.3151, 0.2679, 0.7893], ["Ti", 0.6807, 0.1664, 0.7026], ["O", 0.4198, 0.8733, 0.9002], ["O", 0.5145, 0.4235, 0.8354], ["Ti", 0.2707, 0.4464, 0.7002], ["O", 0.297, 0.5224, 0.7868], ["O", 0.625, 0.025, 0.7369], ["O", 0.6115, 0.7872, 0.957], ["O", 0.3705, 0.7713, 0.7953], ["O", 0.0903, 0.5286, 0.8263], ["Ti", 0.4868, 0.3167, 0.7025], ["Ti", 0.176, 0.6039, 0.7861], ["Ti", 0.9878, 0.3544, 0.9329], ["O", 0.7992, 0.4837, 0.8512], ["Be", 0.6191, 0.7275, 0.8709], ["O", 0.1125, 0.2959, 0.9564], ["O", 0.2528, 0.9526, 0.7476], ["Ti", 0.7904, 0.5984, 0.8851], ["Ti", 0.4793, 0.6871, 0.7915], ["O", 0.4811, 0.607, 0.8913], ["N", 0.3647, 0.4198, 0.7358], ["Ti", 0.8122, 0.5061, 0.7067], ["O", 0.3056, 0.4634, 0.8534], ["N", 0.6257, 0.3055, 0.9585], ["O", 0.9751, 0.4907, 0.6825], ["Be", 0.6289, 0.2187, 0.8098], ["Ti", 0.8008, 0.0133, 0.8873], ["O", 0.969, 0.5378, 0.7809], ["N", 0.1528, 0.2814, 0.6812], ["O", 0.85, 0.0013, 0.7344], ["O", 0.579, 0.5744, 0.7843], ["O", 0.3579, 0.1797, 0.6808], ["N", 0.4824, 0.079, 0.791], ["N", 0.9844, 0.9664, 0.6855], ["Be", 0.6248, 0.886, 0.8308], ["O", 0.2409, 0.0175, 0.8048], ["O", 0.1817, 0.7884, 0.6814], ["N", 0.8586, 0.1908, 0.6875], ["O", 0.944, 0.023, 0.7947], ["Ti", 0.9847, 0.6398, 0.8237], ["N", 0.5368, 0.511, 0.9563], ["Be", 0.9586, 0.3591, 0.7043], ["O", 0.0347, 0.7092, 0.8628], ["Ti", 0.683, 0.5165, 0.8132], ["Ti", 0.1637, 0.169, 0.937], ["O", 0.6608, 0.4817, 0.7302], ["O", 0.8261, 0.3606, 0.9108], ["Ti", 0.8872, 0.8833, 0.8262], ["N", 0.8388, 0.7118, 0.9234], ["O", 0.9896, 0.8822, 0.7511], ["Ti", 0.5251, 0.0355, 0.8731], ["O", 0.0847, 0.2474, 0.8402], ["Ti", 0.0956, 0.7933, 0.7588], ["O", 0.025, 0.9829, 0.959], ["N", 0.5012, 0.1716, 0.9061], ["N", 0.1495, 0.7648, 0.8014], ["N", 0.6997, 0.108, 0.892], ["O", 0.8195, 0.6455, 0.6807], ["N", 0.3044, 0.2816, 0.9056], ["N", 0.3199, 0.2044, 0.9597], ["O", 0.9047, 0.2967, 0.8483], ["N", 0.02, 0.3137, 0.7823], ["O", 0.7264, 0.7351, 0.7267], ["Ti", 0.6599, 0.194, 0.9332], ["O", 0.4698, 0.4753, 0.6832], ["Ti", 0.8742, 0.3515, 0.7723], ["Ti", 0.5596, 0.5666, 0.7423], ["O", 0.6397, 0.8763, 0.7937], ["Ti", 0.2198, 0.3313, 0.7654], ["Be", 0.9708, 0.0158, 0.7585], ["O", 0.1306, 0.7427, 0.917], ["Ti", 0.0012, 0.1289, 0.7034], ["N", 0.6089, 0.4777, 0.9], ["Be", 0.2155, 0.0334, 0.8384], ["Ti", 0.3527, 0.114, 0.7685], ["Ti", 0.1062, 0.1465, 0.8704], ["Be", 0.1504, 0.6802, 0.9484], ["O", 0.1116, 0.4363, 0.7212], ["O", 0.6936, 0.3758, 0.7951], ["N", 0.3042, 0.199, 0.8534], ["N", 0.9778, 0.6724, 0.7248], ["Ti", 0.6087, 0.0182, 0.7784], ["O", 0.4687, 0.2202, 0.7382], ["O", 0.0509, 0.974, 0.8485], ["Ti", 0.4794, 0.8364, 0.9375], ["N", 0.3034, 0.9597, 0.8588], ["O", 0.1988, 0.6884, 0.7465], ["Ti", 0.4909, 0.3325, 0.9363], ["Ti", 0.4288, 0.4149, 0.8762], ["Be", 0.3922, 0.6275, 0.8624], ["Ti", 0.6667, 0.8699, 0.7232], ["O", 0.6468, 0.8489, 0.6839], ["O", 0.1022, 0.1639, 0.7437], ["Ti", 0.9233, 0.175, 0.8118], ["O", 0.5214, 0.9453, 0.8371], ["N", 0.318, 0.7249, 0.9574], ["Ti", 0.2153, 0.7757, 0.8803], ["O", 0.5272, 0.7184, 0.8394], ["O", 0.8355, 0.346, 0.7305], ["O", 0.5465, 0.0378, 0.6805], ["O", 0.0404, 0.5083, 0.9575], ["O", 0.0735, 0.7587, 0.9671], ["Be", 0.3718, 0.2971, 0.823], ["Ti", 0.6287, 0.6486, 0.9275], ["Ti", 0.3268, 0.1131, 0.8901], ["O", 0.8309, 0.21, 0.9562], ["O", 0.1537, 0.0008, 0.9095], ["O", 0.5106, 0.7163, 0.7474], ["Ti", 0.3396, 0.918, 0.8154]]}, "structure_after_r2scan": {"lattice_angstrom": [[9.567, 5.524, 0.0], [-9.567, 5.524, 0.0], [0.0, 0.0, 43.812]], "sites_fractional": [["Ga", 0.9981, 0.4973, 0.6389], ["Ga", 0.1705, 0.8293, 0.6404], ["Ga", 0.0018, 0.9941, 0.6417], ["Ga", 0.1655, 0.3243, 0.6387], ["Ga", 0.3294, 0.6611, 0.6402], ["Ga", 0.3345, 0.1658, 0.6396], ["Ga", 0.4986, 0.4975, 0.6406], ["Ga", 0.666, 0.8357, 0.6419], ["Ga", 0.5044, 0.0027, 0.6402], ["Ga", 0.666, 0.3304, 0.6407], ["Ga", 0.8325, 0.6645, 0.6386], ["Ga", 0.8387, 0.169, 0.6431], ["N", 0.1652, 0.6619, 0.6248], ["N", 0.3352, 0.998, 0.6263], ["N", 0.1658, 0.1582, 0.6247], ["N", 0.3324, 0.4964, 0.6254], ["N", 0.4971, 0.8306, 0.6269], ["N", 0.5021, 0.3337, 0.6251], ["N", 0.6654, 0.6682, 0.6268], ["N", 0.835, 0.0, 0.6272], ["N", 0.6729, 0.168, 0.6254], ["N", 0.832, 0.4977, 0.6252], ["N", 0.0028, 0.8295, 0.626], ["N", 0.0015, 0.3326, 0.6256], ["Ga", 0.1665, 0.666, 0.5808], ["Ga", 0.3337, 0.9998, 0.5815], ["Ga", 0.1664, 0.1651, 0.5808], ["Ga", 0.3333, 0.4996, 0.5811], ["Ga", 0.4996, 0.833, 0.5818], ["Ga", 0.5007, 0.3337, 0.5811], ["Ga", 0.6659, 0.6671, 0.5816], ["Ga", 0.8337, 0.0007, 0.5822], ["Ga", 0.6683, 0.1674, 0.5814], ["Ga", 0.8327, 0.4992, 0.5809], ["Ga", 0.001, 0.8336, 0.5814], ["Ga", 0.9996, 0.3327, 0.5812], ["N", 0.0, 0.5, 0.5665], ["N", 0.1667, 0.8333, 0.5665], ["N", 0.0, 0.0, 0.5665], ["N", 0.1667, 0.3333, 0.5665], ["N", 0.3333, 0.6667, 0.5665], ["N", 0.3333, 0.1667, 0.5665], ["N", 0.5, 0.5, 0.5665], ["N", 0.6667, 0.8333, 0.5665], ["N", 0.5, 0.0, 0.5665], ["N", 0.6667, 0.3333, 0.5665], ["N", 0.8333, 0.6667, 0.5665], ["N", 0.8333, 0.1667, 0.5665], ["Ga", 0.0, 0.5, 0.5219], ["Ga", 0.1667, 0.8333, 0.5219], ["Ga", 0.0, 0.0, 0.5219], ["Ga", 0.1667, 0.3333, 0.5219], ["Ga", 0.3333, 0.6667, 0.5219], ["Ga", 0.3333, 0.1667, 0.5219], ["Ga", 0.5, 0.5, 0.5219], ["Ga", 0.6667, 0.8333, 0.5219], ["Ga", 0.5, 0.0, 0.5219], ["Ga", 0.6667, 0.3333, 0.5219], ["Ga", 0.8333, 0.6667, 0.5219], ["Ga", 0.8333, 0.1667, 0.5219], ["N", 0.1667, 0.6667, 0.5072], ["N", 0.3333, 1.0, 0.5072], ["N", 0.1667, 0.1667, 0.5072], ["N", 0.3333, 0.5, 0.5072], ["N", 0.5, 0.8333, 0.5072], ["N", 0.5, 0.3333, 0.5072], ["N", 0.6667, 0.6667, 0.5072], ["N", 0.8333, 1.0, 0.5072], ["N", 0.6667, 0.1667, 0.5072], ["N", 0.8333, 0.5, 0.5072], ["N", 0.0, 0.8333, 0.5072], ["N", 1.0, 0.3333, 0.5072], ["Ga", 0.1667, 0.6667, 0.4626], ["Ga", 0.3333, 1.0, 0.4626], ["Ga", 0.1667, 0.1667, 0.4626], ["Ga", 0.3333, 0.5, 0.4626], ["Ga", 0.5, 0.8333, 0.4626], ["Ga", 0.5, 0.3333, 0.4626], ["Ga", 0.6667, 0.6667, 0.4626], ["Ga", 0.8333, 1.0, 0.4626], ["Ga", 0.6667, 0.1667, 0.4626], ["Ga", 0.8333, 0.5, 0.4626], ["Ga", 0.0, 0.8333, 0.4626], ["Ga", 1.0, 0.3333, 0.4626], ["N", 0.0, 0.5, 0.448], ["N", 0.1667, 0.8333, 0.448], ["N", 0.0, 0.0, 0.448], ["N", 0.1667, 0.3333, 0.448], ["N", 0.3333, 0.6667, 0.448], ["N", 0.3333, 0.1667, 0.448], ["N", 0.5, 0.5, 0.448], ["N", 0.6667, 0.8333, 0.448], ["N", 0.5, 0.0, 0.448], ["N", 0.6667, 0.3333, 0.448], ["N", 0.8333, 0.6667, 0.448], ["N", 0.8333, 0.1667, 0.448], ["Ga", 0.0, 0.5, 0.4033], ["Ga", 0.1667, 0.8333, 0.4033], ["Ga", 0.0, 0.0, 0.4033], ["Ga", 0.1667, 0.3333, 0.4033], ["Ga", 0.3333, 0.6667, 0.4033], ["Ga", 0.3333, 0.1667, 0.4033], ["Ga", 0.5, 0.5, 0.4033], ["Ga", 0.6667, 0.8333, 0.4033], ["Ga", 0.5, 0.0, 0.4033], ["Ga", 0.6667, 0.3333, 0.4033], ["Ga", 0.8333, 0.6667, 0.4033], ["Ga", 0.8333, 0.1667, 0.4033], ["N", 0.1667, 0.6667, 0.3887], ["N", 0.3333, 1.0, 0.3887], ["N", 0.1667, 0.1667, 0.3887], ["N", 0.3333, 0.5, 0.3887], ["N", 0.5, 0.8333, 0.3887], ["N", 0.5, 0.3333, 0.3887], ["N", 0.6667, 0.6667, 0.3887], ["N", 0.8333, 1.0, 0.3887], ["N", 0.6667, 0.1667, 0.3887], ["N", 0.8333, 0.5, 0.3887], ["N", 0.0, 0.8333, 0.3887], ["N", 1.0, 0.3333, 0.3887], ["H", 0.3333, 1.0, 0.3654], ["H", 0.1667, 0.1667, 0.3654], ["H", 0.3333, 0.5, 0.3654], ["H", 0.5, 0.8333, 0.3654], ["H", 0.6667, 0.6667, 0.3654], ["H", 0.6667, 0.1667, 0.3654], ["H", 0.8333, 0.5, 0.3654], ["H", 0.0, 0.8333, 0.3654], ["H", 1.0, 0.3333, 0.3654], ["Ga", 0.0046, 0.5035, 0.0003], ["Ga", 0.1619, 0.8314, 0.0038], ["Ga", 0.0005, 0.001, 0.0002], ["Ga", 0.1625, 0.3326, 0.9986], ["Ga", 0.3318, 0.6736, 0.9981], ["Ga", 0.3323, 0.1718, 0.0], ["Ga", 0.5004, 0.5012, 0.9978], ["Ga", 0.6604, 0.8304, 0.998], ["Ga", 0.5033, 0.0033, 0.9998], ["Ga", 0.6612, 0.3329, 0.0], ["Ga", 0.8363, 0.6696, 0.0059], ["Ga", 0.8319, 0.1721, 0.9981], ["N", 0.1661, 0.6663, 0.0167], ["N", 0.3333, 0.0018, 0.0133], ["N", 0.1631, 0.1684, 0.0152], ["N", 0.3318, 0.5026, 0.012], ["N", 0.5006, 0.8359, 0.0149], ["N", 0.4989, 0.3373, 0.0158], ["N", 0.6677, 0.6692, 0.0143], ["N", 0.8301, 0.001, 0.0115], ["N", 0.6673, 0.1696, 0.0151], ["N", 0.8343, 0.5005, 0.0135], ["N", 0.9972, 0.8377, 0.0175], ["N", 0.9984, 0.3344, 0.0145], ["Ga", 0.1672, 0.6658, 0.0601], ["Ga", 0.3346, 0.0013, 0.0589], ["Ga", 0.1664, 0.1674, 0.0592], ["Ga", 0.3328, 0.5003, 0.0577], ["Ga", 0.4997, 0.8335, 0.0589], ["Ga", 0.4998, 0.3341, 0.0593], ["Ga", 0.6651, 0.667, 0.0594], ["Ga", 0.8324, 0.0002, 0.0578], ["Ga", 0.667, 0.1668, 0.0591], ["Ga", 0.8335, 0.4985, 0.0594], ["Ga", 0.0002, 0.835, 0.0611], ["Ga", 1.0, 0.3329, 0.0589], ["N", 0.0, 0.5, 0.0739], ["N", 0.1667, 0.8333, 0.0739], ["N", 0.0, 0.0, 0.0739], ["N", 0.1667, 0.3333, 0.0739], ["N", 0.3333, 0.6667, 0.0739], ["N", 0.3333, 0.1667, 0.0739], ["N", 0.5, 0.5, 0.0739], ["N", 0.6667, 0.8333, 0.0739], ["N", 0.5, 0.0, 0.0739], ["N", 0.6667, 0.3333, 0.0739], ["N", 0.8333, 0.6667, 0.0739], ["N", 0.8333, 0.1667, 0.0739], ["Ga", 0.0, 0.5, 0.1186], ["Ga", 0.1667, 0.8333, 0.1186], ["Ga", 0.0, 0.0, 0.1186], ["Ga", 0.1667, 0.3333, 0.1186], ["Ga", 0.3333, 0.6667, 0.1186], ["Ga", 0.3333, 0.1667, 0.1186], ["Ga", 0.5, 0.5, 0.1186], ["Ga", 0.6667, 0.8333, 0.1186], ["Ga", 0.5, 0.0, 0.1186], ["Ga", 0.6667, 0.3333, 0.1186], ["Ga", 0.8333, 0.6667, 0.1186], ["Ga", 0.8333, 0.1667, 0.1186], ["N", 0.1667, 0.6667, 0.1332], ["N", 0.3333, 1.0, 0.1332], ["N", 0.1667, 0.1667, 0.1332], ["N", 0.3333, 0.5, 0.1332], ["N", 0.5, 0.8333, 0.1332], ["N", 0.5, 0.3333, 0.1332], ["N", 0.6667, 0.6667, 0.1332], ["N", 0.8333, 1.0, 0.1332], ["N", 0.6667, 0.1667, 0.1332], ["N", 0.8333, 0.5, 0.1332], ["N", 0.0, 0.8333, 0.1332], ["N", 1.0, 0.3333, 0.1332], ["Ga", 0.1667, 0.6667, 0.1778], ["Ga", 0.3333, 1.0, 0.1778], ["Ga", 0.1667, 0.1667, 0.1778], ["Ga", 0.3333, 0.5, 0.1778], ["Ga", 0.5, 0.8333, 0.1778], ["Ga", 0.5, 0.3333, 0.1778], ["Ga", 0.6667, 0.6667, 0.1778], ["Ga", 0.8333, 1.0, 0.1778], ["Ga", 0.6667, 0.1667, 0.1778], ["Ga", 0.8333, 0.5, 0.1778], ["Ga", 0.0, 0.8333, 0.1778], ["Ga", 1.0, 0.3333, 0.1778], ["N", 0.0, 0.5, 0.1925], ["N", 0.1667, 0.8333, 0.1925], ["N", 0.0, 0.0, 0.1925], ["N", 0.1667, 0.3333, 0.1925], ["N", 0.3333, 0.6667, 0.1925], ["N", 0.3333, 0.1667, 0.1925], ["N", 0.5, 0.5, 0.1925], ["N", 0.6667, 0.8333, 0.1925], ["N", 0.5, 0.0, 0.1925], ["N", 0.6667, 0.3333, 0.1925], ["N", 0.8333, 0.6667, 0.1925], ["N", 0.8333, 0.1667, 0.1925], ["Ga", 0.0, 0.5, 0.2371], ["Ga", 0.1667, 0.8333, 0.2371], ["Ga", 0.0, 0.0, 0.2371], ["Ga", 0.1667, 0.3333, 0.2371], ["Ga", 0.3333, 0.6667, 0.2371], ["Ga", 0.3333, 0.1667, 0.2371], ["Ga", 0.5, 0.5, 0.2371], ["Ga", 0.6667, 0.8333, 0.2371], ["Ga", 0.5, 0.0, 0.2371], ["Ga", 0.6667, 0.3333, 0.2371], ["Ga", 0.8333, 0.6667, 0.2371], ["Ga", 0.8333, 0.1667, 0.2371], ["N", 0.1667, 0.6667, 0.2517], ["N", 0.3333, 1.0, 0.2517], ["N", 0.1667, 0.1667, 0.2517], ["N", 0.3333, 0.5, 0.2517], ["N", 0.5, 0.8333, 0.2517], ["N", 0.5, 0.3333, 0.2517], ["N", 0.6667, 0.6667, 0.2517], ["N", 0.8333, 1.0, 0.2517], ["N", 0.6667, 0.1667, 0.2517], ["N", 0.8333, 0.5, 0.2517], ["N", 0.0, 0.8333, 0.2517], ["N", 1.0, 0.3333, 0.2517], ["H", 0.3333, 1.0, 0.275], ["H", 0.1667, 0.1667, 0.275], ["H", 0.3333, 0.5, 0.275], ["H", 0.5, 0.8333, 0.275], ["H", 0.6667, 0.6667, 0.275], ["H", 0.6667, 0.1667, 0.275], ["H", 0.8333, 0.5, 0.275], ["H", 0.0, 0.8333, 0.275], ["H", 1.0, 0.3333, 0.275], ["Ti", 0.9181, 0.8116, 0.7123], ["N", 0.6682, 0.3358, 0.6848], ["Ti", 0.0278, 0.8369, 0.9336], ["N", 0.8014, 0.9764, 0.8447], ["O", 0.0921, 0.4257, 0.8981], ["O", 0.2911, 0.6193, 0.682], ["Ti", 0.1455, 0.6513, 0.7054], ["Ti", 0.1331, 0.4443, 0.8567], ["N", 0.7661, 0.187, 0.7963], ["O", 0.5471, 0.0153, 0.9578], ["O", 0.2743, 0.6586, 0.8679], ["N", 0.8683, 0.7081, 0.8102], ["O", 0.6214, 0.2151, 0.8466], ["N", 0.9955, 0.1272, 0.9021], ["O", 0.6839, 0.84, 0.8996], ["Ti", 0.7846, 0.3136, 0.8691], ["O", 0.7481, 0.7, 0.8604], ["O", 0.3269, 0.275, 0.7891], ["Ti", 0.6863, 0.1722, 0.7031], ["O", 0.424, 0.879, 0.9011], ["O", 0.5215, 0.4286, 0.8355], ["Ti", 0.275, 0.4532, 0.7004], ["O", 0.3071, 0.529, 0.7862], ["O", 0.6357, 0.0321, 0.7372], ["O", 0.6149, 0.7923, 0.9564], ["O", 0.3771, 0.7758, 0.7962], ["O", 0.1028, 0.5369, 0.8263], ["Ti", 0.4907, 0.3225, 0.7027], ["Ti", 0.1866, 0.6123, 0.7859], ["Ti", 0.9939, 0.3573, 0.9332], ["O", 0.8118, 0.4908, 0.8518], ["Be", 0.628, 0.7312, 0.8705], ["O", 0.1151, 0.2966, 0.9565], ["O", 0.2614, 0.9586, 0.7472], ["Ti", 0.7927, 0.5979, 0.8856], ["Ti", 0.489, 0.6946, 0.7924], ["O", 0.4913, 0.6119, 0.8914], ["N", 0.3733, 0.4281, 0.7358], ["Ti", 0.8164, 0.511, 0.7068], ["O", 0.3139, 0.469, 0.8539], ["N", 0.6323, 0.3133, 0.9579], ["O", 0.9813, 0.4972, 0.6826], ["Be", 0.6395, 0.2289, 0.81], ["Ti", 0.8084, 0.0178, 0.8873], ["O", 0.98, 0.5466, 0.7811], ["N", 0.1575, 0.2879, 0.6811], ["O", 0.8597, 0.0082, 0.7345], ["O", 0.5895, 0.5841, 0.7853], ["O", 0.3639, 0.1849, 0.6808], ["N", 0.4929, 0.0867, 0.7909], ["N", 0.9901, 0.9737, 0.6852], ["Be", 0.6309, 0.8917, 0.8314], ["O", 0.2513, 0.0243, 0.805], ["O", 0.1861, 0.7954, 0.6813], ["N", 0.8629, 0.1971, 0.6876], ["O", 0.9532, 0.0321, 0.7945], ["Ti", 0.9977, 0.6501, 0.8239], ["N", 0.5368, 0.5147, 0.9557], ["Be", 0.9638, 0.3663, 0.7045], ["O", 0.049, 0.7196, 0.8624], ["Ti", 0.6943, 0.5282, 0.8144], ["Ti", 0.1651, 0.1688, 0.9365], ["O", 0.6659, 0.4889, 0.7298], ["O", 0.8322, 0.3633, 0.9113], ["Ti", 0.899, 0.8926, 0.8261], ["N", 0.8415, 0.7137, 0.9231], ["O", 0.9996, 0.8915, 0.7512], ["Ti", 0.534, 0.0438, 0.8733], ["O", 0.0945, 0.255, 0.84], ["Ti", 0.1033, 0.8006, 0.759], ["O", 0.0289, 0.9838, 0.9589], ["N", 0.5075, 0.1744, 0.9065], ["N", 0.1595, 0.7732, 0.801], ["N", 0.7051, 0.1112, 0.8925], ["O", 0.8274, 0.6537, 0.681], ["N", 0.3015, 0.2789, 0.9045], ["N", 0.3244, 0.2054, 0.9587], ["O", 0.9161, 0.3059, 0.8485], ["N", 0.0296, 0.3217, 0.7818], ["O", 0.7352, 0.7417, 0.7272], ["Ti", 0.667, 0.1987, 0.9333], ["O", 0.4711, 0.4776, 0.6826], ["Ti", 0.8851, 0.3605, 0.7722], ["Ti", 0.5677, 0.5738, 0.7434], ["O", 0.6473, 0.8836, 0.7943], ["Ti", 0.2311, 0.34, 0.7657], ["Be", 0.9818, 0.0248, 0.7586], ["O", 0.1307, 0.7405, 0.9171], ["Ti", 0.0096, 0.1354, 0.7039], ["N", 0.6113, 0.4767, 0.8998], ["Be", 0.2254, 0.0406, 0.8384], ["Ti", 0.3603, 0.1188, 0.7684], ["Ti", 0.1196, 0.1577, 0.8706], ["Be", 0.1516, 0.6814, 0.9485], ["O", 0.1168, 0.4411, 0.7212], ["O", 0.7033, 0.3873, 0.796], ["N", 0.3168, 0.2057, 0.8531], ["N", 0.9843, 0.6785, 0.7252], ["Ti", 0.6208, 0.0282, 0.7788], ["O", 0.4765, 0.2259, 0.738], ["O", 0.0629, 0.9859, 0.848], ["Ti", 0.4802, 0.8408, 0.9382], ["N", 0.313, 0.9672, 0.8589], ["O", 0.2081, 0.6945, 0.7463], ["Ti", 0.4962, 0.3373, 0.9368], ["Ti", 0.4332, 0.4135, 0.8754], ["Be", 0.4011, 0.6319, 0.8631], ["Ti", 0.6756, 0.876, 0.7234], ["O", 0.6527, 0.8537, 0.684], ["O", 0.1119, 0.1713, 0.7434], ["Ti", 0.9348, 0.184, 0.8118], ["O", 0.5281, 0.9513, 0.8374], ["N", 0.3189, 0.726, 0.9576], ["Ti", 0.2256, 0.7819, 0.8812], ["O", 0.535, 0.7241, 0.8398], ["O", 0.8429, 0.3544, 0.7304], ["O", 0.5542, 0.0447, 0.6805], ["O", 0.0436, 0.5105, 0.9578], ["O", 0.0765, 0.7598, 0.9671], ["Be", 0.3825, 0.3015, 0.8226], ["Ti", 0.6305, 0.6535, 0.9268], ["Ti", 0.3322, 0.1134, 0.8903], ["O", 0.8334, 0.2106, 0.9562], ["O", 0.1564, 0.9999, 0.9095], ["O", 0.5208, 0.7242, 0.7479], ["Ti", 0.3506, 0.9255, 0.8158]]}, "definitions": "The barrier for holes is the channel's valence edge less the insulator's, and that for electrons is the insulator's conduction edge less the channel's. By our own rule, the glass's valence edge passes over one filled level for every 20 anions, which in oxides usually puts it 0.2 to 0.7 eV under the highest, and with nitrogen can put it further. Its conduction edge passes over up to as many empty levels that are spread over fewer than ten atoms.", "run_times": ["r²SCAN and HSE06 on the channel's crystal (4 atoms): 11 s on 16 vCPUs (Intel Xeon).", "melt, quench and vibrations of the glass with PET-MAD, 6 runs (113 atoms): 1,085 to 2,674 s each on 4 vCPUs (AMD EPYC, Intel Xeon).", "r²SCAN relaxation of the glass in the DFT code, 6 runs (113 atoms): 223 to 890 s each on 16 vCPUs (AMD EPYC, Intel Xeon).", "levels of the glass in the DFT code, once with HSE06 and twice with dielectric-dependent PBE0, 6 runs (113 atoms): 370 to 786 s each on 16 vCPUs (AMD EPYC, Intel Xeon).", "melt and quench of the insulator on the channel with PET-MAD, 10 runs (294 atoms): 917 to 1,589 s each on 16 vCPUs (AMD EPYC, Intel Xeon).", "r²SCAN relaxation of the stack in the DFT code, 10 runs (384 atoms): 327 to 1,769 s each on 16 vCPUs (Intel Xeon)."]}